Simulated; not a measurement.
{"formula": "Ac3NpP2N8", "space_group": "P-3m1", "property": "Bader charges", "method": {"name": "r²SCAN, with Bader's analysis of the density", "program": "our DFT code", "known_error": "In our tests on over 100 crystals, our DFT code's and VASP's mean charges of an element differed by 0.01 e in the median, and by about 0.3 e at most, in perchlorates, where our DFT code's match a calculation with all the electrons."}, "notes": ["Sites are numbered by element in the order of the structure's list, and are given only where an element's atoms differ by 0.05 e or more.", "A Bader charge is not an oxidation state: in a salt it's usually smaller, and in an alloy it also counts how the atoms share the space.", "Our own script averages the atoms' charges, and gives any maximum of the density on a bond between two like atoms of a non-metal or metalloid to those atoms.", "The values leave out spin–orbit coupling.", "The remaining notes are on the crystal's structure and ground state.", "A partly filled 5f shell has several states in r²SCAN, and a calculation can end in one that is up to 0.1 eV per atom above the lowest, with another gap and another ranking of the magnetic orders.", "The ground state's moments on neptunium are the spins alone, without the orbital moments that spin–orbit coupling brings. The real moments on neptunium, and their order, may be quite different, or they may vanish.", "r²SCAN puts the filled 5f levels of neptunium too high and the empty ones too low, so the real gap may be much wider than r²SCAN's.", "The ground state's two gaps alone don't show whether spin–orbit coupling has inverted the bands.", "With spin–orbit coupling a gap in r²SCAN is usually too narrow, unless the bands are inverted, so it needn't be nearer the real one than the gap without.", "r²SCAN can choose the wrong magnetic order, or give one to a crystal that really has none."], "caution": "The crystal's structure or ground state is in some doubt; see the notes after the results.", "values": {"mean_charges_e": {"Ac": 2.12, "Np": 2.31, "P": 3.5, "N": -1.96}, "charges_of_unlike_sites_e": {"Ac1": 2.18, "Ac2": 2.1, "N1": -2.03, "N2": -1.94}, "mean_basin_volumes_Å3": {"Ac": 21.8, "Np": 14.8, "P": 3.7, "N": 14.8}}, "structure": {"cell": {"a": 5.711, "c": 7.28}, "sites": [["Ac", "1a", 0, 0, 0], ["Ac", "2d", "1/3", "2/3", 0.321], ["Np", "1b", 0, 0, 0.5], ["P", "2d", "1/3", "2/3", 0.7792], ["N", "2d", "1/3", "2/3", 0.9974], ["N", "6i", 0.1782, 0.8218, 0.6875]], "relaxed_in": "r²SCAN", "starting_structure": "a calculated one from the Alexandria database"}, "ground_state": {"method": "r²SCAN", "program": "our DFT code", "energy_above_hull_meV_per_atom": 0, "magnetic_order": "antiferromagnetic", "kind_of_order_is_decided_in_this_method": false}, "notes_on_the_results": {"notes": ["The remaining notes are on the crystal's structure and ground state.", "The magnetic order is undecided, since the lowest states are too close to rank with confidence.", "The gap depends on the order: in r²SCAN and on the same k-points, another state, with a net moment of 2.0 μB per formula unit, has a gap that is 0.08 eV narrower."]}, "run_times": {"this_property": ["Our DFT code, r²SCAN single point with Bader charges (28 atoms, 144 k-points, spin-polarised): 41 s on 16 vCPUs (Intel Xeon)."]}}